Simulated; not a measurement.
{"formula": "CrGeON", "space_group": "Pmc2_1", "property": "electronic permittivity and Born charges", "method": {"name": "HSE06 perturbation theory, with the ions held, on the structure from r²SCAN, in its magnetic order", "program": "dft", "known_error": "In our tests of HSE06 on 15 magnetic insulators, beside four in which it gave no value or didn't finish, the electronic permittivity was typically 6% from the measured one, and no crystal's mean error was much over 10%, except in two compounds of Eu, whose values were 20 and 51% too high."}, "notes": ["The indices and the reflectance, at normal incidence, hold well below the gap and above the vibrations, and the polarisability is by Clausius and Mossotti's relation. A single permittivity is a mean over directions, and the single index and the reflectance follow from the mean electronic permittivity. The principal indices are listed lowest first, and the birefringence is their spread.", "Tensors have x along a and y in the plane of a and b, and a Born tensor is that of the atom at its site's listed position, with a row for each direction of the field.", "The structure's stability wasn't tested in HSE06.", "The remaining notes are on the crystal's structure and ground state.", "r²SCAN can choose the wrong magnetic order, or give one to a crystal that really has none."], "caution": "Some of these results are doubtful; see the notes after them.", "values": {"electronic_permittivity": 9.37, "refractive_index": 3.06, "principal_refractive_indices": [2.185, 3.083, 3.718], "birefringence": 1.533, "reflectance_below_the_gap": 0.258, "electronic_polarisability_Å3_per_formula_unit": 9.54, "electronic_permittivity_tensor": [[13.8, 0, 0], [0, 4.77, 0], [0, 0, 9.5]], "born_charges_e": [{"site": "Cr", "mean": 0.81, "tensor": [[0.19, 0, 0], [0, 1.21, 0.47], [0, 0.61, 1.03]]}, {"site": "Ge", "mean": 3.62, "tensor": [[3.72, 0, 0], [0, 3.89, 0.38], [0, -0.21, 3.24]]}, {"site": "O", "mean": -2.24, "tensor": [[-1.45, 0, 0], [0, -2.68, -1.07], [0, -0.73, -2.6]]}, {"site": "N", "mean": -2.18, "tensor": [[-2.46, 0, 0], [0, -2.42, -0.26], [0, -0.29, -1.67]]}]}, "structure": {"cell": {"a": 3.028, "b": 7.076, "c": 5.067}, "sites": [["Cr", "2a", 0, 0.0302, 0], ["Ge", "2b", 0.5, 0.3608, 0.3675], ["O", "2b", 0.5, 0.416, 0.7098], ["N", "2a", 0, 0.2245, 0.2941]], "relaxed_in": "r²SCAN", "starting_structure": "a calculated one from the Open Quantum Materials Database"}, "ground_state": {"method": "r²SCAN", "program": "dft", "energy_above_hull_meV_per_atom": 569, "magnetic_order": "antiferromagnetic"}, "notes_on_the_results": {"notes": ["Those differ slightly, which adds to the error of any difference between the runs, and can by itself fail a check.", "The field's k-mesh was a little too coarse. So HSE06's response is corrected by half of the change that PBEsol+U shows from that mesh to a converged one, since HSE06's electronic permittivity changed by about that share in our tests. Uncorrected, the mean electronic permittivity is 9.29.", "Where the gap without exact exchange is narrow or closed, as it is here, HSE06's electronic permittivity can be far off.", "The remaining notes are on the crystal's structure and ground state.", "The crystal's relaxation moved far from the starting structure.", "Without a U, the gap in r²SCAN of a compound with moments on an open d shell can be several times too narrow."]}, "run_times": {"this_property": ["HSE06 single point (16 atoms, 54 k-points, spin-polarised): 27 s on 16 vCPUs (AMD EPYC).", "HSE06 DFPT permittivity and Born charges with their ground state (16 atoms, 54 k-points, spin-polarised): 46 min on 32 vCPUs (Intel Xeon).", "PBEsol+U single point, 5 runs (16 atoms, spin-polarised): from 12 s (24 k-points, light settings) to 47 s (180 k-points) on 4 vCPUs (Intel Xeon), summing to 1.8 min.", "PBEsol+U search for the lowest filling of the orbitals (16 atoms, 12 k-points, spin-polarised, light settings): 18 s on 4 vCPUs (Intel Xeon).", "PBEsol+U single point with band energies, 4 runs (16 atoms, 180 k-points, spin-polarised): from 18 s (bands at 23 k-points) to 29 s (bands at 74 k-points) on 16 vCPUs (Intel Xeon), summing to 92 s.", "PBEsol+U single point with band energies (16 atoms, 180 k-points, bands at 15 k-points, spin-polarised): 68 s on 4 vCPUs (Intel Xeon).", "PBEsol+U DFPT permittivity and Born charges with their ground state (16 atoms, 54 k-points, spin-polarised): 3.0 min on 16 vCPUs (Intel Xeon).", "PBEsol+U DFPT permittivity and Born charges with their ground state (16 atoms, 72 k-points, further k-points of its own for the field's response, spin-polarised): 48 s on 16 vCPUs (Intel Xeon).", "Together these used 27 vCPU-hours."]}}